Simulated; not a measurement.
{"formula": "Mg3Ir5B2", "space_group": "P4/mbm", "property": "orbital make-up of the electronic states", "method": {"name": "r²SCAN, with Löwdin's projections of the states", "program": "our DFT code", "known_error": "In our tests on 61 crystals, our DFT code and VASP agreed within 0.05 eV on a centre and 1 point on a share nine times in ten, but another choice of orbitals often changes a share by 10 to 60% of itself, and typically moves a centre by 0.1 eV, or by 0.3 for an early metal's d and 0.7 for a metal's p."}, "notes": ["Our DFT code projects the states on free atoms' orbitals, made orthogonal by Löwdin's method, and our own script averages over energy, so counts and shares are approximate.", "A shell's centre is the mean energy of the middle 80% of its filled states, over all its element's atoms, and its marks are the means around their 10% and 90% points. Its count includes its share of the bonds, so a formally empty shell has one too.", "Energies are from the Fermi level, and states are counted down to −12 eV, or −17 for B 2p. A shell may have gaps between its marks, so its centre is a mean and needn't be a level. Weight in a distant band can pull a mark far out, and the centre too.", "Densities of states are of both spins, and are converged to about 5%, except beside narrow peaks and in dips. Those at the Fermi level are averaged over about 0.1 eV, so beside a steep edge they take in its tail.", "The rest of the states lies in shells that aren't named, such as most elements' outer s, or in no orbital, as between the atoms. Most metals' empty p shells aren't projected on, so their neighbours' counts and shares take in part of that weight.", "These states are calculated without spin–orbit coupling, which would split Ir 5d."], "structure": {"cell": {"a": 9.475, "c": 2.937}, "sites": [["Mg", "2a", 0, 0, 0], ["Mg", "4g", 0.1775, 0.6775, 0], ["Ir", "2c", 0, 0.5, 0.5], ["Ir", "8j", 0.071, 0.2188, 0.5], ["B", "4g", 0.3744, 0.8744, 0]], "relaxed_in": "r²SCAN", "starting_structure": "a calculated one from the Alexandria database"}, "values": {"filled_shells": {"Ir 5d": {"electrons_per_atom": 8.2, "centre_eV": -2.85, "lower_mark_eV": -5.9, "upper_mark_eV": -0.8}, "B 2p": {"electrons_per_atom": 2.6, "centre_eV": -5.18, "lower_mark_eV": -7.5, "upper_mark_eV": -1.6}}, "states_at_the_fermi_level_per_eV_per_atom": 0.29, "mean_states_per_eV_per_atom_in_ranges_from_the_fermi_level": {"−1.5 to 0 eV": 0.87, "−0.3 to 0 eV": 0.46, "0 to 0.3 eV": 0.28, "0 to 1.5 eV": 0.21}, "shares_at_the_fermi_level_percent": {"Ir 5d": 63, "B 2p": 12, "the rest": 25}, "states_at_the_fermi_level_per_eV_per_atom_of_its_element": {"Ir 5d": 0.36, "B 2p": 0.18}}, "ground_state": {"method": "r²SCAN", "program": "our DFT code", "energy_above_hull_meV_per_atom": 12, "magnetic_order": "none"}, "notes_on_the_results": {"notes": ["Within 1.5 eV of the Fermi level the density of states, per eV and atom and averaged over about 0.1 eV, is highest (1.32) at −1.40 eV. Within 1.5 eV of the Fermi level it is lowest (0.14) at +1.00 eV.", "The remaining notes are on the crystal's structure and ground state.", "Spin–orbit coupling takes the ground state's density of states at the Fermi level from 0.29 to 0.38 per eV per atom."]}, "run_times": {"this_property": ["Our DFT code, r²SCAN single point with density of states (20 atoms, 192 k-points, 1,078-point k-mesh for the density of states): 38 s on 16 vCPUs (AMD EPYC)."]}}